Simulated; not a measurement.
{"formula": "CHAgO2", "space_group": "Pccn", "property": "relaxed structure and formation energy", "method": {"name": "r²SCAN+rVV10", "program": "dft", "known_error": "On molecular and organic crystals with hydrogen in our tests, none with a Hubbard U, it put 14 formation energies 0.1 eV per atom below their measured enthalpies, and made volumes 5% too small, on average. Its competing phases and elements may have used any of our builds. Put on one zero, their energies agreed within 0.13 meV per atom in nine of ten, but about one magnetic run in fifty ended in another state."}, "notes": ["The hull is built from a list of measured and predicted phases of these elements, in the same method. Most of those were relaxed by a learned potential and then loosely by DFT, which in a few left the potential's cell as it was.", "In our tests the cohesive energies of 22 transition metals missed by 0.4 eV per atom on average, and a compound carries its elements' errors in proportion.", "The formation energy leaves out zero-point energy, which matters with so much hydrogen.", "An organic compound can lie far above the hull and still keep, since its bonds change only over high barriers.", "The groups are judged by their atoms' distances, and leave out bonds to metals.", "A label such as O1 counts that element's sites, in the structure's order.", "The formation energy is relative to fcc Ag, H₂ molecules, graphite and O₂ molecules.", "Our list of phases has no other structure of this formula, so none was compared.", "r²SCAN+rVV10 puts Cu's and Ag's filled d levels too high, so such a compound's gap is typically 0.8 to 1.5 eV too narrow, and can close."], "values": {"formation_energy_eV_per_atom": -0.71, "energy_above_hull_meV_per_atom": 232, "cohesive_energy_eV_per_atom": 4.49, "band_gap_eV": 2.94, "gap_is_direct": false, "least_direct_gap_eV": 3.04, "density_g_per_cm3": 4.46, "volume_Å3_per_atom": 11.38, "magnetic_order": "none", "covalent_groups_of_non_metals_per_formula_unit": {"CHO2": 1}, "dimensions_of_bonding": 3, "is_polar": false, "nearest_neighbours_Å": {"H–C": 1.1, "C–O": 1.25, "Ag–O": 2.29}, "neighbours": {"Ag": "5 O (4 at 2.29 to 2.48 and 1 at 2.91 Å) and 1 Ag at 2.83 Å [2 more O at 3.18 to 3.26 Å]", "H": "1 C at 1.10 Å", "C": "1 H at 1.10 Å and 2 O at 1.25 and 1.26 Å (O–C–O 126°)", "O1": "1 C at 1.26 Å and 3 Ag (1 at 2.33, 1 at 2.41 and 1 at 2.91 Å)", "O2": "1 C at 1.25 Å and 2 Ag at 2.29 and 2.48 Å"}, "shortest_distances_of_other_pairs_Å": {"Ag–C": 3.09}, "lowest_mixture_of_other_formulas": [{"formula": "CO2", "space_group": "Pa-3", "share_of_atoms": 0.45, "formation_energy_eV_per_atom": -1.384, "structure_is_from": "the Materials Project"}, {"formula": "H2O", "space_group": "R-3", "share_of_atoms": 0.3, "formation_energy_eV_per_atom": -1.067, "structure_is_from": "the Materials Project"}, {"formula": "Ag", "share_of_atoms": 0.2}, {"formula": "C", "share_of_atoms": 0.05}], "energy_above_that_mixture_meV_per_atom": 232}, "structure": {"cell": {"a": 6.695, "b": 10.389, "c": 6.544}, "sites": [["Ag", "8e", 0.1069, 0.1143, 0.0424], ["H", "8e", 0.1396, 0.6508, 0.0348], ["C", "8e", 0.098, 0.6185, 0.88], ["O", "8e", 0.0147, 0.1919, 0.7221], ["O", "8e", 0.1665, 0.5126, 0.8213]], "relaxed_in": "r²SCAN+rVV10", "before_relaxation": {"source": "a calculated one from the Materials Cloud three-dimensional crystals database, as copied in the data set Massive Atomic Diversity", "space_group": "Pccn", "cell": {"a": 7.661, "b": 9.82, "c": 6.568}, "sites": [["Ag", "8e", 0.1152, 0.1061, 0.0307], ["H", "8e", 0.1172, 0.6561, 0.0242], ["C", "8e", 0.0815, 0.616, 0.8715], ["O", "8e", 0.028, 0.1855, 0.7293], ["O", "8e", 0.1535, 0.5064, 0.8174]]}}, "notes_on_the_results": {"notes": ["DFT reaches this structure both by itself and after a learned potential has taken the relaxation's first steps. No distortion of lower symmetry was looked for, except any that an order of spins or orbitals brings, so the crystal may be unstable against one.", "Through its 5 O, Ag shares edges with 3 Ag, and corners with 2 Ag (Ag–O–Ag 131°). That count leaves out C.", "No moments survive from a start with parallel spins.", "The band gap is indirect, from the zone-boundary point k = (0.5, 0.5, 0) to a point near k = (0, 0, 0.27). The least direct gap lies at a point near k = (0.14, 0, 0.03). Here k is in the reciprocal axes of the conventional cell."]}, "run_times": {"relaxation_and_ground_state": ["The learned potential PET-MAD, first guess at the structure, which DFT may not use (40 atoms): 24 s on 4 vCPUs (AMD EPYC).", "r²SCAN+rVV10 single point, 3 runs (40 atoms): from 8 s to 13 s (both of those: 24 k-points, spin-polarised) on 16 vCPUs (AMD EPYC), summing to 32 s.", "r²SCAN+rVV10 relaxation, 3 runs (40 atoms): from 7 s (18 k-points, 2 steps) to 19 s (18 k-points, 8 steps) on 16 vCPUs, summing to 45 s.", "r²SCAN+rVV10 single point with band energies, 5 runs (40 atoms, 24 k-points): from 6 s (bands at 10 k-points) to 29 s (bands at 58 k-points) on 16 vCPUs, summing to 63 s.", "Together these used 39 vCPU-minutes."]}}